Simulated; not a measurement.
{"formula": "Ca2Zn16Al", "space_group": "R3m", "property": "Bader charges", "method": {"name": "r²SCAN, with Bader's analysis of the density", "program": "our DFT code", "known_error": "In our tests on over 100 crystals, our DFT code's and VASP's mean charges of an element differed by 0.01 e in the median, and by about 0.3 e at most, in perchlorates, where our DFT code's match a calculation with all the electrons."}, "notes": ["Sites are numbered by element in the order of the structure's list, and are given only where an element's atoms differ by 0.05 e or more.", "A Bader charge is not an oxidation state: in a salt it's usually smaller, and in an alloy it also counts how the atoms share the space.", "Our own script averages the atoms' charges, and gives any maximum of the density on a bond between two like atoms of a non-metal or metalloid to those atoms.", "Electrons between the atoms, as in an electride, count as an atom's unless the density has a maximum there."], "structure": {"cell": {"a": 8.944, "c": 13.058}, "sites": [["Ca", "3a", 0, 0, 0], ["Ca", "3a", 0, 0, 0.3225], ["Zn", "3a", 0, 0, 0.5595], ["Zn", "9b", 0.1633, 0.8367, 0.1487], ["Zn", "9b", 0.1657, 0.8343, 0.4941], ["Zn", "9b", 0.1701, 0.8299, 0.8401], ["Zn", "18c", 0, 0.2962, 0.6607], ["Al", "3a", 0, 0, 0.7574]], "relaxed_in": "r²SCAN", "starting_structure": "a calculated one from the Materials Project"}, "values": {"mean_charges_e": {"Ca": 1.35, "Zn": -0.2, "Al": 0.54}, "charges_of_unlike_sites_e": {"Zn1": -0.27, "Zn2": -0.2, "Zn3": -0.21, "Zn4": -0.24, "Zn5": -0.17}, "mean_basin_volumes_Å3": {"Ca": 13.9, "Zn": 16.2, "Al": 14.5}}, "ground_state": {"method": "r²SCAN", "program": "our DFT code", "energy_above_hull_meV_per_atom": 16, "magnetic_order": "none"}, "run_times": {"this_property": ["Our DFT code, r²SCAN single point with Bader charges (19 atoms, 400 k-points): 35 s on 16 vCPUs (AMD EPYC)."]}}